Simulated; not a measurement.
{"formula": "AlHSe", "space_group": "Pnnm", "property": "electric field gradients and quadrupole couplings", "method": {"name": "r²SCAN+rVV10", "program": "dft", "known_error": "In our tests on 74 crystals, 83 quadrupole couplings of various elements lay typically 10% from the measured ones, and within 25% four times in five, though small ones can be far off."}, "notes": ["The gradients are for atoms at rest. Vzz is the tensor's principal value of largest size. A coupling is the size of eQVzz/h, for the isotope's tabulated quadrupole moment Q (Stone, IAEA, INDC(NDS)-0833, 2021).", "Our tests had no ²H.", "The remaining notes are on the crystal's structure and ground state.", "The gap in r²SCAN+rVV10 is typically 20 to 30% too narrow, by our tests."], "values": {"sites": {"Al": {"Vzz_1e21_V_per_m2": -4.62, "asymmetry": 0.02, "Vzz_axis": "towards a neighbouring H", "isotope": "27Al", "quadrupole_coupling_size_MHz": 16.4, "highest_NQR_line_MHz": 4.92}, "H": {"Vzz_1e21_V_per_m2": 1.04, "asymmetry": 0.04, "isotope": "2H", "quadrupole_coupling_size_MHz": 0.072, "highest_NQR_line_MHz": 0.055}, "Se": {"Vzz_1e21_V_per_m2": -11.4, "asymmetry": 0.12}}}, "structure": {"cell": {"a": 4.972, "b": 11.908, "c": 3.808}, "sites": [["Al", "4g", 0.0135, 0.1612, 0], ["H", "4g", 0.2267, 0.0634, 0], ["Se", "4g", 0.2108, 0.3488, 0]], "relaxed_in": "r²SCAN+rVV10", "starting_structure": "a calculated one, made by putting other elements into a structure from the Materials Project or the Crystallography Open Database and relaxing it with the learned potential PET-OMat"}, "ground_state": {"method": "r²SCAN+rVV10", "program": "dft", "energy_above_hull_meV_per_atom": 32, "magnetic_order": "none"}, "notes_on_the_results": {"notes": ["Among the atoms of Al, Vzz lies along 2 different directions.", "By Löwdin's projections, Al's p orbital along the axis of Vzz holds 0.67 electrons, and the two across it 0.49 each on average. These counts move charge from anions to cations, so they compare only between sites with like neighbours, and to about 0.03 electron. In our tests an imbalance of under 0.2 electron followed the gradient poorly."]}, "run_times": {"this_property": ["r²SCAN+rVV10 single point with electric field gradients (12 atoms, 160 k-points): 26 s on 4 vCPUs (Intel Xeon).", "r²SCAN+rVV10 single point (12 atoms, 160 k-points): 27 s on 4 vCPUs (Intel Xeon).", "Together these used 3.5 vCPU-minutes."]}}